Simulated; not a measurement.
{"formula": "Mn2Al4Si5O18", "space_group": "Cccm", "property": "Bader charges", "method": {"name": "r²SCAN+U (U = 1.7 eV on Mn), with Bader's analysis of the density", "program": "our DFT code", "known_error": "In our tests on over 100 crystals, our DFT code's and VASP's mean charges of an element differed by 0.01 e in the median, and by about 0.3 e at most, in perchlorates, where our DFT code's match a calculation with all the electrons."}, "notes": ["A Bader charge is not an oxidation state: in a salt it's usually smaller, and in an alloy it also counts how the atoms share the space.", "Our own script averages the atoms' charges, and gives any maximum of the density on a bond between two like atoms of a non-metal or metalloid to those atoms.", "The remaining notes are on the crystal's structure and ground state.", "In our tests on oxides of divalent Mn or Ni, the gap in r²SCAN with a U was mostly too narrow, by up to 1.8 eV.", "r²SCAN+U can choose the wrong magnetic order, or give one to a crystal that really has none."], "caution": "The crystal's structure or ground state is in some doubt; see the notes after the results.", "values": {"mean_charges_e": {"Mn": 1.59, "Al": 2.59, "Si": 3.35, "O": -1.68}, "mean_basin_volumes_Å3": {"Mn": 10.8, "Al": 3.5, "Si": 2.8, "O": 17.5}}, "structure": {"cell": {"a": 9.895, "b": 17.45, "c": 9.308}, "sites": [["Mn", "8h", 0, 0.1628, 0.25], ["Al", "8k", 0.25, 0.25, 0.25], ["Al", "8l", 0.1941, 0.9523, 0], ["Si", "4a", 0, 0, 0.25], ["Si", "8l", 0.0815, 0.6884, 0], ["Si", "8l", 0.2314, 0.365, 0], ["O", "8l", 0.0744, 0.3385, 0], ["O", "8l", 0.1864, 0.6192, 0], ["O", "8l", 0.2482, 0.455, 0], ["O", "16m", 0.0862, 0.0594, 0.3491], ["O", "16m", 0.106, 0.2574, 0.3586], ["O", "16m", 0.1973, 0.1736, 0.1417]], "relaxed_in": "r²SCAN+U (U = 1.7 eV on Mn)", "starting_structure": "a measured one from the Crystallography Open Database"}, "ground_state": {"method": "r²SCAN+U", "program": "our DFT code", "energy_above_hull_meV_per_atom": 11, "magnetic_order": "antiferromagnetic", "kind_of_order_is_decided_in_this_method": false}, "notes_on_the_results": {"notes": ["The basins leave out 9% of the cell, where the density is under 0.001 electrons per bohr³.", "The remaining notes are on the crystal's structure and ground state.", "Its volume ends 5% larger than in the measured structure from which it began, which is beyond the usual error.", "The magnetic order is undecided, since the lowest states are too close to rank with confidence.", "The gap depends on the order: in r²SCAN+U and on the same k-points, another state, with a net moment of 5.0 μB per formula unit, has a gap that is 0.11 eV narrower."]}, "run_times": {"this_property": ["Our DFT code, r²SCAN+U single point with Bader charges (58 atoms, 60 k-points, spin-polarised): 2.1 min on 16 vCPUs (AMD EPYC)."]}}